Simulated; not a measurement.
{"formula": "LuNi2B2C", "space_group": "I4/mmm", "property": "relaxed structure and ground state", "method": {"name": "r²SCANh", "program": "dft", "in_general": "The crystal is relaxed with density functional theory in a plane-wave PAW code, using r²SCANh, a hybrid of r²SCAN with a tenth of exact exchange, with spin. DFT starts from a learned potential's guess (PET-MAD or PET-OMat) where that lies near the starting structure, and from the starting structure too where the guess goes far. A few collinear magnetic orders are tried wherever a moment survives, and the relaxation keeps the starting symmetry unless such an order lowers it. All this is at 0 K, for perfectly ordered crystals, without zero-point energy, spin–orbit coupling, a Hubbard U or long-range dispersion forces. Here r²SCAN relaxes each crystal first and searches its magnetic orders. r²SCANh then relaxes it again on a coarser k-mesh, and its energy is corrected to the usual mesh by the change that r²SCAN shows between the two. That leaves an error of about 2 meV per atom in an insulator, and up to 20 in a metal. Where both functionals give a crystal no moments and a gap of over 0.15 eV, and r²SCAN shows that the coarser mesh displaces its structure, that is corrected in the same way.", "caveats": ["Elemental Ni's magnetic order and energy are in doubt, since its d orbitals have several states. In our tests in HSE06, a ferromagnet of lower symmetry lay 0.05 eV per atom below the cubic one that was compared."]}, "notes": ["r²SCANh began from r²SCAN's result, and ran on a coarser k-mesh. Its energy is corrected to the usual mesh by the change that r²SCAN shows between the two, which in a metal leaves it uncertain by 5 to 20 meV per atom.", "Elemental Ni's magnetic order and energy are in doubt, since its d orbitals have several states. In our tests in HSE06, a ferromagnet of lower symmetry lay 0.05 eV per atom below the cubic one that was compared."], "values": {"volume_Å3_per_atom": 10.34, "density_g_per_cm3": 8.72, "formation_energy_eV_per_atom": -0.536, "band_gap_eV": 0.0, "magnetic_order": "ferromagnetic", "net_spin_moment_μB_per_formula_unit": 0.38, "largest_atomic_spin_moment_μB": 0.17}, "structure": {"cell": {"a": 3.446, "c": 10.452}, "sites": [["Lu", "2a", 0, 0, 0], ["Ni", "4d", 0, 0.5, 0.25], ["B", "4e", 0, 0, 0.358], ["C", "2b", 0, 0, 0.5]], "relaxed_in": "r²SCANh", "starting_structure": "a calculated one from the Materials Project", "before_relaxation": {"space_group": "I4/mmm", "cell": {"a": 3.466, "c": 10.546}, "sites": [["Lu", "2a", 0, 0, 0], ["Ni", "4d", 0, 0.5, 0.25], ["B", "4e", 0, 0, 0.359], ["C", "2b", 0, 0, 0.5]]}}, "notes_on_the_results": {"notes": ["Relaxed LuNi₂B₂C: space group I4/mmm, 6 atoms in the primitive cell, 10.34 Å³ per atom, 8.72 g/cm³", "Neighbours: Lu has 4 C at 2.44 Å, 8 B at 2.85 Å, 8 Ni at 3.13 Å and 4 Lu at 3.45 Å. Ni has 4 B at 2.06 Å, 4 Ni at 2.44 Å and 4 Lu at 3.13 Å [NiB₄ tetrahedron, angles 107 to 114°]. B has 1 C at 1.48 Å and 4 Ni at 2.06 Å. C has 2 B at 1.48 Å (180° apart) and 4 Lu at 2.44 Å.", "Formation energy: −0.536 eV per atom, from hcp Lu (space group P6_3/mmc, ferromagnetic in the lowest state that our search found in r²SCANh, unlike the real metal), ferromagnetic fcc Ni (space group Fm-3m), α-rhombohedral B (space group R-3m) and graphite (space group P6_3/mmc).", "Magnetism: ferromagnetic, with a net moment of 0.38 μB per formula unit (μ₀M = 0.071 T). The moments within atomic spheres, whose radii are about 0.4 of each atom's shortest bond and so grow with it, are Ni 0.17 μB. r²SCAN gives smaller moments or none. These came from a start with parallel high spins in r²SCANh, which ended 3 meV per atom below its run from r²SCAN's state, before any atom moved. Opposed spins of that size weren't tried, so they may lie lower.", "r²SCAN had relaxed the crystal to 10.40 Å³ per atom.", "Band gap (r²SCANh): none, so it is a metal."]}, "run_times": {"this_calculation": ["r²SCAN single point, 17 runs: from 3 s (6 atoms, 243 k-points) to 61 s (6 atoms, 1,600 k-points, spin-polarised) on 4 vCPUs, summing to 8.4 min.", "r²SCAN relaxation (6 atoms, 800 k-points, 5 steps): 32 s on 4 vCPUs (AMD EPYC).", "r²SCAN relaxation (6 atoms, 1,600 k-points, 5 steps): 10 s on 16 vCPUs (AMD EPYC).", "r²SCANh single point, 3 runs (6 atoms, 243 k-points): from 16 s to 2.4 min (spin-polarised) on 16 vCPUs, summing to 3.6 min.", "r²SCANh relaxation, 2 runs (6 atoms, 243 k-points): 1.7 min (6 steps) and 3.9 min (spin-polarised, 5 steps) on 16 vCPUs (AMD EPYC).", "Together these used 3.1 vCPU-hours."]}}